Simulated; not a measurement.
{"formula": "BaPdAgSb2", "space_group": "I-4m2", "property": "Mössbauer parameters", "of": {"nucleus": "121Sb"}, "method": {"name": "r²SCAN+rVV10", "program": "dft", "known_error": "In our tests its isomer shifts missed 16 measured ones by 0.5 mm/s on average, and its quadrupole couplings missed 83 measured ones of various elements, three of them Sb's, by 10% in the median."}, "notes": ["The parameters are for atoms at rest. Velocities are for the γ ray of 37.13 keV. The coupling is eQVzz, for the ground level's tabulated quadrupole moment Q of −543 mb (Stone, IAEA, INDC(NDS)-0833, 2021).", "The isomer shift is against InSb, from the density at the nucleus by a straight line that is fitted to the measured shifts of 16 sites. In our tests that line put InSb itself at +0.47 mm/s, and not at zero. How well it ranks similar crystals hasn't been tested.", "Spin–orbit coupling is left out, which can move the gradients at and beside Sb. In our tests it moved some heavy elements' by next to nothing, and Bi's in Bi₂Se₃ by over half."], "values": {"sites": {"Sb": {"isomer_shift_mm_per_s": 0.46, "quadrupole_coupling_mm_per_s": -10.54, "Vzz_1e21_V_per_m2": 24.0, "asymmetry": 0.02, "Vzz_axis": "along c (towards a neighbouring Sb)"}}}, "structure": {"cell": {"a": 4.74, "c": 11.392}, "sites": [["Ba", "2a", 0, 0, 0], ["Pd", "2c", 0, 0.5, 0.25], ["Ag", "2d", 0, 0.5, 0.75], ["Sb", "4e", 0, 0, 0.3726]], "relaxed_in": "r²SCAN+rVV10", "starting_structure": "a calculated one from the Alexandria database"}, "ground_state": {"method": "r²SCAN+rVV10", "program": "dft", "energy_above_hull_meV_per_atom": 64, "magnetic_order": "none"}, "notes_on_the_results": {"notes": ["By Löwdin's projections, Sb's valence shell holds 1.60 s and 3.63 p electrons, of which the p orbital along the axis of Vzz holds 1.01 electrons, and the two across it 1.31 each on average. These counts move charge from anions to cations, so they compare only between sites with like neighbours, and to about 0.03 electron. In our tests such counts followed large changes of a gradient, but not always those of about 10%. In a few test crystals an s electron was worth about −19 mm/s of shift, and a p electron +1.", "The remaining notes are on the crystal's structure and ground state.", "The crystal lies 64 meV per atom above another structure of this formula, one from OQMD in space group P4/nmm."]}, "run_times": {"this_property": ["r²SCAN+rVV10 single point with electric field gradients (5 atoms, 3,200 k-points): 19 s on 16 vCPUs (Intel Xeon).", "r²SCAN+rVV10 single point with electric field gradients (5 atoms, 1,600 k-points): 49 s on 4 vCPUs (Intel Xeon).", "r²SCAN+rVV10 single point (5 atoms, 864 k-points): 53 s on 4 vCPUs (Intel Xeon).", "Together these used 12 vCPU-minutes."]}}